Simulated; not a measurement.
{"formula": "AgCuCdSiTe4", "space_group": "I-4", "property": "Pockels effect", "method": {"name": "r²SCAN perturbation theory for χ⁽²⁾, the Raman tensors and the Born charges, and r²SCAN+rVV10 finite displacements for the vibrations at Γ, in a clamped cell at 0 K and at low optical frequency", "program": "The DFT code, with our own scripts for combining those by Veithen, Gonze and Ghosez's formula", "known_error": "The error of these figures isn't known, since our tests against measurement counted no such run."}, "notes": ["Copper's filled 3d levels lie too high in r²SCAN, which often makes the gap far too narrow, so the electrons' response may be several times too large.", "The values leave out spin–orbit coupling.", "The remaining notes are on the crystal's structure and ground state.", "r²SCAN+rVV10 puts Cu's and Ag's filled d levels too high, so such a compound's gap is typically 0.6 to 1.1 eV too narrow, and can close.", "With spin–orbit coupling a gap in r²SCAN+rVV10 is usually too narrow, so it needn't be nearer the real one than the gap without."], "caution": "Some of these results are doubtful; see the notes after them.", "structure": {"cell": {"a": 6.231, "c": 12.021}, "sites": [["Ag", "2a", 0, 0, 0], ["Cu", "2b", 0, 0, 0.5], ["Cd", "2c", 0, 0.5, 0.25], ["Si", "2d", 0, 0.5, 0.75], ["Te", "8g", 0.2151, 0.2581, 0.6214]], "relaxed_in": "r²SCAN+rVV10", "starting_structure": "a calculated one from the Open Quantum Materials Database"}, "values": {"largest_r_pm_per_V": null, "largest_n3r_pm_per_V": null, "largest_n3r_over_the_permittivity_along_the_field_pm_per_V": null}, "ground_state": {"method": "r²SCAN+rVV10", "program": "dft", "energy_above_hull_meV_per_atom": 12, "magnetic_order": "none"}, "notes_on_the_results": {"notes": ["This run failed a check, so its figures are only in these notes, as calculated, and aren't given as values. In r²SCAN+rVV10 the least direct gap is only 0.65 eV, under our limit of 0.7 eV, below which a response of third order depends strongly on the gap, and may not be converged.", "The electrons' response keeps r²SCAN's own gap, which is about 0.7 eV on its k-mesh, though a mesh can miss the band edges. The cell is clamped, as above its acoustic resonances, so the part that a piezoelectric strain adds is left out.", "r in pm/V, with its electrons' and its ions' parts in brackets, and x, y and z along a, b and c: r₆₃ = −7.33 (−7.15, −0.18), r₄₁ = −6.63 (−6.86, +0.24), r₁₃ = −0.59 (−0.68, +0.09), r₅₁ = −0.52 (−0.65, +0.13), and symmetry gives the rest.", "The largest coefficient for any polarisation of the light and direction of the field is 7.98 pm/V, for light polarised at θ = 58° from z and φ = 43° from x, and a field at θ = 48° from z and φ = 43° from x. The clamped permittivity along that field is 12.3.", "Of that coefficient, taken as positive, the electrons give +8.06 pm/V and the ions −0.08. The ions' largest parts come from the vibrations at 171 cm⁻¹ (+0.29 pm/V, with its kinetic energy 56% on Cu and 42% on Te), 323 cm⁻¹ (−0.23 pm/V, with 89% on Si and 11% on Te) and 125 cm⁻¹ (−0.20 pm/V, with 38% on Cd, 30% on Te, 20% on Ag and 12% on Cu).", "The electrons' refractive index n at low frequency is 3.183 for light polarised across c and 3.248 along it. A field E changes the refractive index n by −n³rE/2.", "The product n³r reaches 262 pm/V, for about the same light and field as r.", "The ratio of n³r to the clamped permittivity along the field reaches 21.3 pm/V, for about the same light and field as r."]}, "run_times": {"this_property": ["r²SCAN DFPT Raman tensors and χ⁽²⁾ with their ground state (8 atoms, 4×4×4 k-mesh, 7×7×7 k-mesh for the density and further k-points of its own for the field's response): 22 min on 16 vCPUs (AMD EPYC).", "r²SCAN+rVV10 finite-difference Γ-point phonons with their ground state (8 atoms, 200 k-points): 11 min on 4 vCPUs (Intel Xeon 6975P-C).", "r²SCAN DFPT permittivity and Born charges with their ground state (8 atoms, 200 k-points, further k-points of its own for the field's response): 80 s on 16 vCPUs (AMD EPYC).", "Together these used 6.9 vCPU-hours."]}}